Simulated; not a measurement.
{"formula": "FeScO3", "space_group": "R3c", "property": "phonon spectrum", "method": {"name": "harmonic phonons by finite displacements in r²SCAN+U", "program": "The DFT code for the forces and phonopy 4.13 for the interpolation, with our own scripts for the force constants and sums", "known_error": "In our tests of r²SCAN on magnetic insulators, mostly with a U, the highest optical frequency at Γ, without any longitudinal shift, was typically 1% from the measured one and at worst 35% (17 crystals), and the entropy, which lacks the spins' part, up to 22% too low (4)."}, "notes": ["The force constants are from frozen waves at 8 distinct wavevectors, on a superlattice that is at least 15 Å across.", "The LO–TO splitting is from Born charges and ε∞ found by perturbation theory with PBEsol+U, on the crystal as relaxed in PBEsol+U, with a U of 3.5 eV on Fe, so the longitudinal modes and the highest frequency are less sure than the rest.", "The optical frequencies at Γ are without the shift of the longitudinal modes.", "The sums over the modes are given whether or not the crystal survives to each temperature, and leave out anharmonicity, thermal expansion and the spins' part.", "An instability between the calculated wavevectors could be missed, as could a weak one to a uniform strain.", "The Debye temperature is that of a Debye spectrum with the same mean frequency, and can lie far from the usual one, which rests on the sound waves.", "The dispersion's lines are in the reciprocal axes of the conventional cell, and run from Γ up to the wave that doubles the primitive cell. A point with * is interpolated, which is least sure for the lowest branches, and can make a real mode imaginary. At ζ = 0 the longitudinal modes have their shift for that direction.", "Wavevectors q are in the reciprocal axes of the conventional cell.", "The remaining notes are on the crystal's structure and ground state.", "The measured crystal that matches it was made under high pressure, and may be only metastable at normal pressure.", "Another structure of this formula, one from the Materials Project in space group P6_3cm, lies 8 meV per atom below the crystal.", "A real form can lie above another if it is made at high pressure or temperature. DFT can also misrank two forms, as r²SCAN puts rutile above anatase, and hcp Co above bcc.", "In our tests on oxides, the gap in r²SCAN with a U missed measured ones by 0.5 eV on average, and was about as often too wide as too narrow.", "r²SCAN+U can choose the wrong magnetic order, or give one to a crystal that really has none."], "structure": {"cell": {"a": 5.202, "c": 13.935}, "sites": [["Fe", "6a", 0, 0, 0], ["Sc", "6a", 0, 0, 0.2113], ["O", "18b", 0.0194, 0.3104, 0.1036]], "relaxed_in": "r²SCAN+U (U = 2.5 eV on Fe)", "starting_structure": "a measured one from the Crystallography Open Database"}, "values": {"has_imaginary_modes": false, "highest_frequency_cm-1": 675, "optical_frequencies_at_gamma_cm-1": [187, 236, 236, 250, 255, 255, 285, 292, 292, 308, 308, 329, 329, 360, 398, 415, 415, 421, 421, 458, 497, 497, 507, 563, 563, 590, 649], "highest_longitudinal_frequency_at_gamma_cm-1": 659, "frequencies_at_zone_boundary_cm-1": {"q = (0, 1/2, 1)": [124, 155, 155, 165, 193, 205, 219, 226, 239, 259, 282, 311, 315, 322, 364, 369, 374, 384, 419, 422, 444, 458, 475, 491, 500, 515, 580, 615, 633, 658], "q = (1/2, 0, 1/2)": [138, 138, 140, 140, 179, 179, 256, 256, 284, 284, 299, 299, 323, 323, 335, 335, 386, 386, 407, 407, 440, 440, 468, 468, 509, 509, 617, 617, 655, 655], "q = (0, 0, 3/2)": [143, 143, 143, 143, 182, 182, 263, 263, 290, 290, 290, 290, 340, 340, 340, 340, 379, 379, 412, 412, 412, 412, 526, 526, 526, 526, 561, 561, 663, 663]}, "dispersion_cm-1": {"(ζ, 0, 0)": {"ζ = 0": [0, 0, 0, 187, 236, 236, 250, 255, 257, 285, 292, 295, 308, 319, 329, 360, 369, 398, 415, 420, 421, 458, 490, 497, 507, 563, 563, 590, 649, 659], "ζ = 3/4": [103, 123, 159, 172, 188, 202, 234, 253, 272, 280, 291, 300, 302, 341, 342, 361, 371, 392, 404, 422, 440, 440, 480, 498, 512, 521, 582, 595, 655, 660], "ζ = 3/2": [124, 155, 155, 165, 193, 205, 219, 226, 239, 259, 282, 311, 315, 322, 364, 369, 374, 384, 419, 422, 444, 458, 475, 491, 500, 515, 580, 615, 633, 658]}, "(ζ, ζ, 0)": {"ζ = 0": [0, 0, 0, 187, 236, 236, 250, 255, 257, 285, 292, 295, 308, 319, 329, 360, 369, 398, 415, 420, 421, 458, 490, 497, 507, 563, 563, 590, 649, 659], "ζ = 1/3*": [127, 141, 151, 161, 175, 190, 217, 247, 260, 279, 286, 301, 326, 340, 351, 363, 387, 391, 405, 412, 432, 441, 469, 472, 498, 512, 604, 621, 643, 657], "ζ = 1/2": [124, 155, 155, 165, 193, 205, 219, 226, 239, 259, 282, 311, 315, 322, 364, 369, 374, 384, 419, 422, 444, 458, 475, 491, 500, 515, 580, 615, 633, 658]}, "(0, 0, ζ)": {"ζ = 0": [0, 0, 0, 187, 236, 236, 252, 255, 255, 292, 292, 308, 308, 329, 329, 360, 385, 398, 415, 415, 421, 421, 497, 497, 497, 563, 563, 590, 642, 649], "ζ = 3/4*": [75, 75, 132, 183, 197, 197, 235, 281, 281, 296, 296, 314, 314, 325, 340, 340, 372, 401, 407, 407, 424, 424, 502, 502, 526, 552, 552, 581, 653, 657], "ζ = 3/2": [143, 143, 143, 143, 182, 182, 263, 263, 290, 290, 290, 290, 340, 340, 340, 340, 379, 379, 412, 412, 412, 412, 526, 526, 526, 526, 561, 561, 663, 663]}}, "density_of_states": {"bin_width_cm-1": 40, "percent_of_modes": [0, 1, 2, 7, 8, 5, 9, 10, 9, 9, 9, 8, 8, 2, 3, 4, 6]}, "mean_frequency_cm-1": 362, "mean_frequency_by_element_cm-1": {"Fe": 246, "Sc": 279, "O": 429}, "debye_temperature_of_the_mean_frequency_K": 695, "widest_gap_cm-1": 0, "zero_point_energy_meV_per_atom": 67.4, "vibrational_free_energy_meV_per_atom": {"50 K": 67, "100 K": 67, "200 K": 60, "298 K": 46, "600 K": -32, "1000 K": -192}, "vibrational_entropy_J_per_K_mol_atoms": {"50 K": 0.5, "100 K": 2.9, "200 K": 10.1, "298 K": 16.9, "600 K": 31.9, "1000 K": 44.1}, "isochoric_heat_capacity_J_per_K_mol_atoms": {"50 K": 1.5, "100 K": 6.2, "200 K": 14.8, "298 K": 19.1, "600 K": 23.2, "1000 K": 24.3}, "isochoric_specific_heat_at_298_K_J_per_g_K": 0.643, "mean_on_site_force_constant_N_per_m": {"Fe": 241, "Sc": 243, "O": 191}, "rms_displacement_along_one_axis_at_298_K_Å": {"Fe": 0.065, "Sc": 0.065, "O": 0.072}, "rms_displacement_along_one_axis_at_0_K_Å": {"Fe": 0.039, "Sc": 0.041, "O": 0.053}, "rms_displacement_by_axis_at_298_K_Å": {"Fe": {"c": 0.066, "perpendicular to c": 0.064}, "Sc": {"c": 0.066, "perpendicular to c": 0.065}, "O": {"c": 0.075, "perpendicular to c": 0.07}}}, "ground_state": {"method": "r²SCAN+U", "program": "dft", "energy_above_hull_meV_per_atom": 31, "magnetic_order": "antiferromagnetic"}, "notes_on_the_results": {"notes": ["The zone's boundary is listed only where a wave doubles the cell. The softest mode there has 46% of its kinetic energy on Fe, 34% on Sc and 20% on O.", "The spectrum has no gap wider than 6 cm⁻¹.", "The forces are those of its calculated antiferromagnetic order at 0 K."]}, "run_times": {"this_property": ["r²SCAN+U single point (10 atoms, 256 k-points, spin-polarised): 23 s on 4 vCPUs (AMD EPYC).", "r²SCAN+U single point, 105 runs (spin-polarised): from 13 s (10 atoms, 256 k-points) to 2.1 min (40 atoms, 64 k-points) on 16 vCPUs, summing to 77 min.", "PBEsol+U single point, 2 runs (10 atoms, spin-polarised): 7 s (108 k-points) and 14 s (7×7×7 k-mesh) on 4 vCPUs.", "PBEsol+U relaxation (10 atoms, 108 k-points, spin-polarised, 5 steps): 30 s on 4 vCPUs (AMD EPYC 7R43).", "PBEsol+U single point with band energies, 4 runs (10 atoms, 7×7×7 k-mesh, spin-polarised): from 14 s (bands at 45 k-points) to 40 s (bands at 61 k-points) on 4 vCPUs (Intel Xeon), summing to 94 s.", "PBEsol+U DFPT permittivity and Born charges with their ground state (10 atoms, 162 k-points, 648-point k-mesh for the field's response in a reduced basis, 1,944-point k-mesh for the sum of the electric susceptibility, spin-polarised): 2.7 min on 16 vCPUs (AMD EPYC).", "phonopy, phonon spectrum and thermal properties from given force constants (10 atoms): 3 s on 4 vCPUs (AMD EPYC).", "phonopy, phonon density of states from given force constants (10 atoms): 3 s on 4 vCPUs (AMD EPYC).", "phonopy, phonon dispersion from given force constants (10 atoms): 2 s on 4 vCPUs (AMD EPYC).", "Together these used 21 vCPU-hours."]}}